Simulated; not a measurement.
{"material": "CdCl₂ on HfSe₂, parallel", "series": ["One layer on HfSe₂, parallel, on a common lattice: the upper layer changes", "CdCl₂ on one layer, parallel, on a common lattice: the lower layer changes"], "method": "Plane-wave PAW DFT in VASP, with static nuclei and a dipole correction, for a free-standing stack. It's relaxed in r²SCAN+rVV10 at 380 eV and 12×12 k-points, and again in each of rev-vdW-DF2, optB86b-vdW and LDA, on that method's own lattice. The layers are strained to one lattice, at which their tensions cancel, so there is no moiré. HSE06-D3(BJ) gives single points on the r²SCAN+rVV10 structures, at 350 eV and 9×9 k-points. Levels are generalised Kohn–Sham ones, on the mesh and the lines of symmetry, or for HSE06 on its mesh and at the main method's edges and valleys. Spin–orbit coupling is left out unless it's named, and starts with spin were tried in r²SCAN+rVV10. Each layer's type of structure is assumed, and it may never have been made in that form. The whole upper layer is shifted along the cell's long diagonal, and at each shift only its mean place in the plane is held. Each stacking keeps its symmetry, which in the hollows is threefold. Barriers and stresses are read from a Fourier series through those energies and slopes. Real bilayers switch by moving their walls, so the barrier gives no coercive field. The FFT grids are set by hand, so that compared runs share them, and VASP warns wherever one is under its accurate size.", "definitions": "In the eclipsed stacking the facing anions lie over each other, and the hollow ones are a third and two thirds of the cell's long diagonal from it. A stacking's letters are its planes' sites from the bottom, with capitals for the anions and a space between layers. Two layers are parallel if the sites run the same way from the first plane of each to its second. The binding energy is against the layers alone on the same lattice, per area of one interface, and a spacing is between the facing planes of atoms. The potential's step is the electrostatic potential in the vacuum above less that below, and so is positive where the dipole points up. An electron's vacuum level is that much higher below than above. The polarisation is the dipole per area, which is ε₀ times the step. The moved electrons are those that cross the middle of a gap as the layers are put together.", "known_errors": ["Against measurements, r²SCAN+rVV10's mean absolute error, as a share of their mean, is 16% for the steps of BN's and four dichalcogenides' parallel stacks of 2 to 6 layers (chiefly Wang et al., arXiv:2108.07659, and Cao et al., arXiv:2407.20303; 14 values, mostly too low; 18% in changes between like cases, with 13 of 16 the right way; mark met); 2.8% for a BN bilayer's steps up to 1.7 GPa (arXiv:2609.30491; 5 values, mostly too high; 13% in changes between like cases, with 10 of 10 the right way; mark met); 6% for the splittings at K between the layers of WSe₂ (2 values; 36% in changes between like cases, with 1 of 1 the right way; mark met); 7% for bilayers' shear modes (10 values, mostly too low; 29% in changes between like cases, with 4 of 4 the right way; mark met); 6% for their breathing modes (7 values, mostly too low; 48% in changes between like cases, with 5 of 5 the right way; mark met); 51% for a shear wall's width in WS₂ (Weston et al., arXiv:1911.12664, who don't define it; 1 value, too high; mark missed); 0.3% for hexagonal layers' lattice constants, against their bulk crystals' (11 values, mostly too high; 2.2% in changes between like cases, with 53 of 53 the right way; mark met); 1.6% for the distances between layers' middles, against their bulk crystals' (13 values, mostly too high; 3.4% in changes between like cases, with 67 of 67 the right way; mark met). The marks are our own, and were set beforehand.", "Barriers and binding energies weren't checked against measurements. In an early sample of these bilayers, the bridge's energy differs from the RPA's by 6% (40 cases, and 30% at worst) in r²SCAN+rVV10, and by 77% (40 cases, mostly above, and 124% at worst) in HSE06-D3(BJ). Neither the RPA nor HSE06-D3(BJ) has its own spacings, on which that energy depends steeply.", "The LDA has no long-range dispersion. Its binding energies in an early sample of bilayers differ from r²SCAN+rVV10's by 34% (144 cases, mostly below, and 50% at worst).", "In an early sample, Quantum ESPRESSO differs from VASP by 7% (47 cases, mostly below, and at worst −9.9 against +1.9 mV) in the step, and 11% (56 cases, mostly below, and 18% at worst) in the bridge's energy. Each such percentage is the sum of the differences' sizes over the sum of the values'. A later case can differ by more than the sample's worst.", "A Janus layer's own step differs between the codes through Quantum ESPRESSO's potentials, which were made for PBE. In one MoSSe layer its step is 11% under VASP's with PseudoDojo's and 5% over with SG15's, while harder potentials move VASP's by under 2%.", "Band edges and gaps weren't checked against measurements. These methods' gaps, HSE06's included, are usually under a free layer's quasiparticle gap."], "layers_from_the_bottom": [{"layer": "HfSe₂", "structure": "octahedral (T)", "r²SCAN+rVV10": {"own_lattice_constant_A": 3.748, "strain_percent": 0.54, "size_of_its_own_step_V": 0.0}}, {"layer": "CdCl₂", "structure": "octahedral (T)", "r²SCAN+rVV10": {"own_lattice_constant_A": 3.812, "strain_percent": -1.15, "size_of_its_own_step_V": 0.0}}], "symmetry": "The two hollow stackings aren't related by symmetry, so they can differ in energy, and their dipoles needn't be opposite.", "lattice_constant_A": {"r²SCAN+rVV10": 3.769, "rev-vdW-DF2": 3.766, "optB86b-vdW": 3.757, "LDA": 3.698}, "binding_energy_in_the_lower_hollow_meV_per_A2": {"r²SCAN+rVV10": 13.8, "LDA": 8.95}, "stackings": {"first hollow": {"sites": "AbC AbC", "spacing_A": {"r²SCAN+rVV10": 3.093, "rev-vdW-DF2": 3.04, "optB86b-vdW": 3.044, "LDA": 2.906}, "potential's_step_mV": {"r²SCAN+rVV10": 61.6, "rev-vdW-DF2": 55.4, "optB86b-vdW": 59.6, "LDA": 87.2, "HSE06-D3(BJ)": 53.3}, "upward_force_left_on_the_upper_layer_eV_per_A_per_cell": {"HSE06-D3(BJ)": -0.065}, "electrons_moved_up_1e12_per_cm2": {"r²SCAN+rVV10": [-1.4]}, "shear_mode_of_rigid_layers_per_cm": {"r²SCAN+rVV10": 15.0, "rev-vdW-DF2": 15.2, "optB86b-vdW": 15.2, "LDA": 16.1}, "breathing_mode_of_rigid_layers_per_cm": {"r²SCAN+rVV10": 29.1, "rev-vdW-DF2": 29.3, "optB86b-vdW": 29.4, "LDA": 30.7}, "gap_eV": {"r²SCAN+rVV10": 1.005, "rev-vdW-DF2": 0.599, "rev-vdW-DF2 with spin–orbit coupling": 0.412, "optB86b-vdW": 0.585, "LDA": 0.374, "HSE06": 1.361}, "valence_and_conduction_edges_against_the_vacuum_above_eV": {"r²SCAN+rVV10": [-5.9, -4.895], "rev-vdW-DF2": [-5.696, -5.096], "rev-vdW-DF2 with spin–orbit coupling": [-5.505, -5.093], "optB86b-vdW": [-5.639, -5.055], "LDA": [-5.551, -5.176], "HSE06": [-6.105, -4.744]}, "their_places": {"r²SCAN+rVV10": ["Γ, with 100% and 0% on the layers from the bottom", "M, with 100% and 0% on the layers from the bottom"], "rev-vdW-DF2 with spin–orbit coupling": ["Γ, with 100% and 0% on the layers from the bottom", "M, with 99% and 1% on the layers from the bottom"], "HSE06": ["Γ, with 100% and 0% on the layers from the bottom", "M, with 100% and 0% on the layers from the bottom"]}}, "second hollow": {"sites": "AbC BcA", "energy_over_the_first_hollow_meV_per_cell": {"r²SCAN+rVV10": 6.51, "optB86b-vdW": 9.74, "LDA": 12.05, "HSE06-D3(BJ)": 11.76}, "spacing_A": {"r²SCAN+rVV10": 3.155, "rev-vdW-DF2": 3.117, "optB86b-vdW": 3.116, "LDA": 3.001}, "potential's_step_mV": {"r²SCAN+rVV10": 23.7, "rev-vdW-DF2": 18.3, "optB86b-vdW": 21.7, "LDA": 27.2, "HSE06-D3(BJ)": 20.4}, "upward_force_left_on_the_upper_layer_eV_per_A_per_cell": {"HSE06-D3(BJ)": -0.062}, "electrons_moved_up_1e12_per_cm2": {"r²SCAN+rVV10": [-0.66]}, "shear_mode_of_rigid_layers_per_cm": {"r²SCAN+rVV10": 12.8, "rev-vdW-DF2": 12.2, "optB86b-vdW": 12.4, "LDA": 12.0}, "breathing_mode_of_rigid_layers_per_cm": {"r²SCAN+rVV10": 29.1, "rev-vdW-DF2": 29.2, "optB86b-vdW": 29.5, "LDA": 30.0}, "gap_eV": {"r²SCAN+rVV10": 1.003, "rev-vdW-DF2": 0.599, "rev-vdW-DF2 with spin–orbit coupling": 0.411, "optB86b-vdW": 0.584, "LDA": 0.373, "HSE06": 1.36}, "valence_and_conduction_edges_against_the_vacuum_above_eV": {"r²SCAN+rVV10": [-5.929, -4.926], "rev-vdW-DF2": [-5.723, -5.124], "rev-vdW-DF2 with spin–orbit coupling": [-5.532, -5.121], "optB86b-vdW": [-5.667, -5.083], "LDA": [-5.596, -5.224], "HSE06": [-6.13, -4.77]}, "their_places": {"r²SCAN+rVV10": ["Γ, with 100% and 0% on the layers from the bottom", "M, with 100% and 0% on the layers from the bottom"], "rev-vdW-DF2 with spin–orbit coupling": ["Γ, with 100% and 0% on the layers from the bottom", "M, with 100% and 0% on the layers from the bottom"], "HSE06": ["Γ, with 100% and 0% on the layers from the bottom", "M, with 100% and 0% on the layers from the bottom"]}}, "bridge": {"sites": "midway between the hollows", "energy_over_the_first_hollow_meV_per_cell": {"r²SCAN+rVV10": 16.03, "LDA": 17.87, "HSE06-D3(BJ)": 23.07}, "spacing_A": {"r²SCAN+rVV10": 3.224, "LDA": 3.068}, "potential's_step_mV": {"r²SCAN+rVV10": 49.2, "LDA": 70.0, "HSE06-D3(BJ)": 43.8}, "upward_force_left_on_the_upper_layer_eV_per_A_per_cell": {"HSE06-D3(BJ)": -0.062}}, "eclipsed": {"sites": "AbC CaB", "energy_over_the_first_hollow_meV_per_cell": {"r²SCAN+rVV10": 64.47, "optB86b-vdW": 67.23, "LDA": 54.79, "HSE06-D3(BJ)": 92.24}, "spacing_A": {"r²SCAN+rVV10": 3.717, "rev-vdW-DF2": 3.641, "optB86b-vdW": 3.634, "LDA": 3.564}, "potential's_step_mV": {"r²SCAN+rVV10": 63.8, "rev-vdW-DF2": 72.0, "optB86b-vdW": 76.9, "LDA": 92.4, "HSE06-D3(BJ)": 61.0}, "upward_force_left_on_the_upper_layer_eV_per_A_per_cell": {"HSE06-D3(BJ)": -0.06}}}, "sliding_between_the_hollows": {"change_in_the_step_from_the_first_to_the_second_mV": {"r²SCAN+rVV10": -37.9, "rev-vdW-DF2": -37.1, "optB86b-vdW": -37.9, "LDA": -60.0, "HSE06-D3(BJ)": -32.9}, "half_the_change_in_polarisation_pC_per_m": {"r²SCAN+rVV10": 0.168, "rev-vdW-DF2": 0.164, "optB86b-vdW": 0.168, "LDA": 0.266, "HSE06-D3(BJ)": 0.146}, "methods_agree_on_that_change's_sign": "yes", "methods_agree_on_the_lower_hollow": "yes", "barrier_from_the_lower_hollow_meV_per_cell": {"r²SCAN+rVV10": 16.16, "LDA": 18.45}, "barrier_from_the_lower_hollow_meV_per_A2": {"r²SCAN+rVV10": 1.314, "LDA": 1.558}, "barrier_from_the_higher_hollow_meV_per_cell": {"r²SCAN+rVV10": 9.65, "LDA": 6.4}, "largest_shear_stress_out_of_the_lower_hollow_MPa": {"r²SCAN+rVV10": 288.0, "optB86b-vdW": 310.0, "LDA": 332.0}}, "r²SCAN+rVV10_along_the_long_diagonal": {"shift_from_the_eclipsed_stacking_A": [0.0, 1.088, 2.176, 2.72, 3.264, 3.808, 4.352, 5.44], "energy_meV_per_cell": [64.47, 41.53, 0.0, 8.61, 16.03, 12.52, 6.51, 42.29], "spacing_A": [3.717, 3.46, 3.093, 3.164, 3.224, 3.203, 3.155, 3.47], "potential's_step_mV": [63.8, 65.1, 61.6, 60.7, 49.2, 33.2, 23.7, 57.1]}, "r²SCAN+rVV10_structure_in_the_first_hollow": {"cell_A": [[3.2638, -1.8844, 0.0], [3.2638, 1.8844, 0.0], [0.0, 0.0, 24.0]], "fractional_positions": {"Se": "0.0000 0.0000 0.3096; 0.6667 0.6667 0.4387", "Hf": "0.3333 0.3333 0.3742", "Cl": "0.0000 0.0000 0.5676; 0.6667 0.6667 0.6904", "Cd": "0.3333 0.3333 0.6289"}}, "run_times": ["r²SCAN+rVV10 relaxation in VASP, 15 runs (3 to 6 atoms): 48 to 968 s each on 8 vCPUs (AMD EPYC, Intel Xeon).", "r²SCAN+rVV10 relaxation in VASP, 6 runs (6 atoms): 423 to 726 s each on 16 vCPUs (AMD EPYC).", "r²SCAN+rVV10 single point and bands in VASP, 2 runs (6 atoms): 144 to 220 s each on 16 vCPUs (AMD EPYC).", "r²SCAN+rVV10 single points in VASP, 2 runs (6 atoms): 530 to 859 s each on 8 vCPUs (AMD EPYC, Intel Xeon).", "rev-vdW-DF2 relaxation in VASP, 18 runs (3 to 6 atoms): 30 to 788 s each on 8 vCPUs (AMD EPYC, Intel Xeon).", "rev-vdW-DF2 single point and bands in VASP, 2 runs (6 atoms): 77 to 297 s each on 8 vCPUs (AMD EPYC, Intel Xeon).", "rev-vdW-DF2 single point and bands with spin–orbit coupling in VASP, 2 runs (6 atoms): 526 to 566 s each on 16 vCPUs (AMD EPYC).", "rev-vdW-DF2 single points in VASP, 2 runs (6 atoms): 333 to 343 s each on 8 vCPUs (Intel Xeon).", "optB86b-vdW relaxation in VASP, 18 runs (3 to 6 atoms): 29 to 941 s each on 8 vCPUs (AMD EPYC, Intel Xeon).", "optB86b-vdW single point and bands in VASP, 2 runs (6 atoms): 170 to 183 s each on 8 vCPUs (AMD EPYC).", "optB86b-vdW single points in VASP, 2 runs (6 atoms): 274 to 607 s each on 8 vCPUs (AMD EPYC, Intel Xeon).", "LDA relaxation in VASP, 18 runs (3 to 6 atoms): 19 to 628 s each on 8 vCPUs (AMD EPYC, Intel Xeon).", "LDA single point and bands in VASP, 2 runs (6 atoms): 106 to 149 s each on 8 vCPUs (AMD EPYC).", "LDA single points in VASP, 2 runs (6 atoms): 210 to 438 s each on 8 vCPUs (AMD EPYC, Intel Xeon).", "HSE06-D3(BJ) single point in VASP, 4 runs (6 atoms): 1,150 to 2,285 s each on 32 vCPUs (AMD EPYC, Intel Xeon).", "r²SCAN+rVV10 single points with spin in VASP, 2 runs (6 atoms): 303 to 311 s each on 8 vCPUs (AMD EPYC, Intel Xeon).", "r²SCAN+rVV10 single points of the layers, together and alone, in VASP, 2 runs (6 atoms): 405 to 663 s each on 8 vCPUs (AMD EPYC)."]}